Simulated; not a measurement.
{"formula": "BaRhGa3", "space_group": "Imma", "property": "plasma frequency and Fermi velocity", "method": {"name": "r²SCAN", "program": "The DFT code and BoltzTraP2 26.3.1", "known_error": "In our tests on 28 metals, its plasma frequencies missed the measured ones by 13% in the median and were mostly too high, most of all in the magnets Fe and FeSn, at 1.7 and 2.6 times the measured."}, "notes": ["BoltzTraP2 interpolated the bands from 188 irreducible k-points. The sums over the Fermi surface are at 300 K, without spin–orbit coupling. The plasma frequency is Drude's, unscreened. All electrons are taken to have one mean free path λ, which isn't calculated. Correlations that make electrons heavier are left out."], "values": {"plasma_frequency_eV": 2.02, "rms_fermi_velocity_1e5_m_per_s": 3.19, "resistivity_times_mean_free_path_1e-16_ohm_m2": 40.9, "lowest_plasma_frequency_eV": 1.95, "highest_plasma_frequency_eV": 2.06, "resistivity_times_mean_free_path_along_best_axis_1e-16_ohm_m2": 39.3, "resistivity_times_mean_free_path_along_worst_axis_1e-16_ohm_m2": 43.8}, "structure": {"cell": {"a": 6.286, "b": 9.676, "c": 7.266}, "sites": [["Ba", "4e", 0, 0.25, 0.405], ["Rh", "4a", 0, 0, 0], ["Ga", "4e", 0, 0.25, 0.9174], ["Ga", "8g", 0.25, 0.5539, 0.25]], "relaxed_in": "r²SCAN", "starting_structure": "a calculated one from the Open Quantum Materials Database"}, "ground_state": {"method": "r²SCAN", "program": "dft", "energy_above_hull_meV_per_atom": 30, "magnetic_order": "none"}, "notes_on_the_results": {"notes": ["The plasma frequency is 2.06 eV along b, 2.05 along c and 1.95 along a, with a root mean square of 2.02. On their own k-mesh, these sums have 0.34 states per eV and atom at the Fermi level.", "The resistivity times λ is 39.3 × 10⁻¹⁶ Ω m² along a, 40.0 along b and 43.8 along c, with a harmonic mean of 40.9."]}, "run_times": {"this_property": ["r²SCAN single point with band energies, 3 runs (10 atoms, 192 k-points): from 9 s (bands at 72 k-points) to 25 s (bands at 320 k-points) on 16 vCPUs (AMD EPYC), summing to 44 s.", "BoltzTraP2, band interpolation and Boltzmann transport, 2 runs (10 atoms, 4 bands): 2 s (72 irreducible k-points) and 2 s (188 irreducible k-points) on 4 vCPUs (AMD EPYC).", "Together these used 12 vCPU-minutes."]}}